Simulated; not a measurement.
{"material": "Fd-3m SrPd₂(100) on R-3m Bi(0001)", "family": "joints between two conductors", "design": {"substrate": "Bi", "film": "SrPd2", "fit": 1}, "method": "One abrupt interface between two stoichiometric slabs in vacuum, at 0 K, with the film strained to the substrate. Indices are on the axes of each space group's standard setting. Each crystal was relaxed beforehand in r²SCAN+rVV10 in VASP. The learned potential PET-MAD ranked its faces and endings, and with D3 chose the arrangement, and but for magnetic metals and some other magnets set the film's thinning and inner displacements and each slab's far face, which DFT holds as they are. r²SCAN+rVV10 in our DFT code (PAW, 480 eV, dipole correction) relaxed up to 6 Å on each side of the interface, and the same atoms of each slab alone, for up to three pairs of endings. The values are those of the pair with the highest work of separation less the cost of its two cuts, which is the potential's less what the bare slabs gain in DFT.", "check_against_measurements": {"summary": "The works were compared with published values for 30 pairs. The 6 pairs of solid elements, whose values rest on estimated surface energies, were 0.27 J/m² off (root mean square), but the 24 of a metal on a carbide, nitride or boride, mostly measured as liquid drops and then raised by 28% (the median by which the solid metals' calculated surface energies exceed their liquids' measured surface tensions), were 1.3 J/m² too high on average, and their differences hardly beat predicting none (1.15 against 1.26 J/m²). The work functions of 41 faces, nearly all of elements, were 0.31 eV off, and 0.11 eV too low on average. Works between other compounds, and the distance, are unchecked. About a fifth of the library was added after this comparison: most of its magnets, ordered alloys and semimetals, every crystal of over 24 atoms, and those with Pr, Nd or a noble gas.", "properties": {"work of separation": {"bar": "missed, with an error in a change of 1.18 J/m², against a bar of 0.45 and 1.44 for predicting no change", "least_change_taken_as_resolved": "1.45 J/m²"}, "contact potential": {"bar": "missed, with an error in a change of 0.41 eV, against a bar of 0.30 and 0.82 for predicting no change", "least_change_taken_as_resolved": "0.45 eV"}}}, "warnings": ["Nothing tests how far the two crystals would react in time, or whether this interface could be grown. Other faces, endings or oxygen contents can give very different values."], "caution": "Some of these results are doubtful; see the notes after them.", "substrate": {"formula": "Bi", "space_group": "R-3m", "lattice_lengths_A": [4.524, 4.524, 12.052], "face": "(0001)", "cells_in_the_ending": 1, "outer_planes_before_relaxing": "Bi, Bi at 1.6 Å", "bare_work_function_eV": 4.13}, "film": {"formula": "SrPd2", "space_group": "Fd-3m", "lattice_lengths_A": [7.834, 7.834, 7.834], "face": "(100)", "cells_in_the_ending": 1, "outer_planes_before_relaxing": "Pd₂, Sr at 1.0 Å, Pd₂ at 2.0 Å, Sr at 2.9 Å", "on_the_relaxed_bare_face": "each element's outermost atom lies at a depth of 0.0 Å for Pd and 0.3 Å for Sr", "note": "The lattice lengths are the unstrained crystal's, and the bare levels the strained film's.", "bare_work_function_eV": 3.85}, "fit": "3 cells of SrPd₂(100) on 5 of Bi(0001), with [001] along [10-10], in 88.6 Å² and 84 atoms; the film is strained by +0.0% and −3.8% in the plane and +2.6% along its normal", "values": {"work_of_separation_J_per_m2": 1.5, "shortest_distance_across_A": 2.69, "contact_potential_eV": -0.28}, "standard_errors": {}, "definitions": {"work_of_separation_J_per_m2": "The energy to part the interface into two relaxed slabs, with the film still strained.", "shortest_distance_across_A": "The shortest distance between an atom of the substrate and one of the film.", "contact_potential_eV": "The film's work function less the substrate's, on the bare faces that join."}, "search": ["the learned potential PET-MAD, with D3's dispersion, relaxed 32 placings of 3 pairs of endings, and has a work of separation of 1.57 J/m² for this one", "Bi ends, before relaxing and in one cell of its face, in Bi, Bi at 1.6 Å", "SrPd₂ ends, before relaxing and in one cell of its face, in Pd₂, Sr at 1.0 Å, Pd₂ at 2.0 Å, Sr at 2.9 Å"], "other_endings": ["in the same DFT with SrPd₂ ending in Pd, Sr at 1.0 Å, Pd₂ at 2.0 Å, Sr at 2.9 Å (the cut goes through a plane of Pd₂, and leaves it partly filled, with Pd), which ranks 0.12 J/m² behind: contact potential −1.03 eV and work of separation 1.50 J/m², with a bare work function of 3.10 eV for SrPd₂ and Pd–Bi nearest across (its joined cell's furthest atom, of Bi, moved 3.29 Å; less sure, for a rearranged joined cell and a slab that may have changed form)", "in the same DFT with SrPd₂ ending in Sr, Pd₂ at 1.0 Å, Sr at 2.0 Å, Pd₂ at 2.9 Å, which ranks 0.23 J/m² behind: contact potential −1.66 eV and work of separation 1.27 J/m², with a bare work function of 2.47 eV for SrPd₂ and Pd–Bi nearest across (its joined cell's furthest atom, of Bi, moved 2.47 Å; less sure, for a rearranged joined cell and a slab that may have changed form)"], "bonding": "shortest distance across 2.69 Å (Pd–Bi, the film's atom first); contacts within 1.17 times their covalent radii and 0.7 Å of both atoms' shortest: Pd–Bi 23.7 per nm² at 2.69–3.26 Å, Sr–Bi 9.0 per nm² at 3.26–3.93 Å", "structure": {"cell_A": [[0.0, 7.835, 0.0], [-11.309, -3.918, 0.0], [0.0, 0.0, 35.84]], "symbols": "Bi Bi Bi Bi Bi Bi Bi Bi Bi Bi Bi Bi Bi Bi Bi Bi Bi Bi Bi Bi Bi Bi Bi Bi Bi Bi Bi Bi Bi Bi Sr Pd Pd Sr Pd Pd Sr Pd Pd Sr Pd Pd Sr Pd Pd Sr Pd Pd Sr Pd Pd Sr Pd Pd Sr Pd Pd Sr Pd Pd Sr Pd Pd Sr Pd Pd Sr Pd Pd Sr Pd Pd Sr Pd Pd Sr Pd Pd Sr Pd Pd Sr Pd Pd", "substrate_atoms": 30, "positions_from_the_learned_potential_A": [[-9.05, 2.62, 6.61], [-6.79, 3.92, 8.21], [-6.79, 1.3, 10.76], [-9.05, 2.61, 12.37], [-4.51, -0.08, 14.76], [-7.15, 1.37, 15.74], [-4.53, 2.62, 6.61], [-2.27, 3.92, 8.21], [-2.26, 1.3, 10.76], [-4.54, 2.59, 12.38], [-0.18, 7.38, 15.11], [-3.95, 1.06, 17.67], [-6.79, -1.3, 6.61], [-4.53, 0.01, 8.21], [-4.53, 5.22, 10.76], [-6.77, -1.32, 12.37], [-1.3, 2.23, 16.06], [-3.58, 4.93, 15.83], [-0.01, 2.62, 6.61], [-9.05, 0.01, 8.21], [-9.05, -2.61, 10.76], [-11.3, -1.31, 12.31], [-6.41, 4.21, 14.77], [-9.11, -2.62, 15.97], [-2.27, 6.53, 6.61], [-0.01, 0.01, 8.21], [-0.0, 5.22, 10.76], [-2.27, 6.56, 12.37], [-9.89, 0.12, 15.01], [-0.33, 5.36, 17.55], [-3.84, 5.22, 29.23], [-10.49, 0.33, 28.09], [-0.97, 6.2, 28.09], [-1.96, 3.26, 27.02], [-8.56, 0.34, 26.15], [-10.44, -1.65, 26.15], [-0.07, 5.22, 25.09], [-2.9, 4.24, 24.12], [-1.01, 2.29, 24.12], [-1.96, 7.14, 23.11], [-1.04, 4.27, 22.13], [-10.41, 2.27, 22.12], [-0.02, 1.24, 21.08], [-10.45, 0.37, 20.13], [-1.0, 6.25, 20.17], [-2.03, 3.26, 19.31], [-8.87, 0.53, 17.85], [-10.58, -1.53, 18.12], [-0.07, 1.3, 29.23], [-6.72, 4.25, 28.09], [-8.51, -1.64, 28.09], [-9.5, 3.26, 27.02], [-4.79, 4.25, 26.15], [-6.67, 2.27, 26.15], [-7.61, -2.62, 25.09], [-10.44, -3.6, 24.12], [-8.55, 2.29, 24.12], [-9.5, -0.63, 23.08], [-8.56, 4.22, 22.09], [-6.72, -1.63, 22.14], [-7.53, 1.11, 20.91], [-6.69, 4.2, 20.14], [-8.6, -1.63, 20.1], [-9.28, 3.43, 18.82], [-4.69, 3.96, 18.13], [-6.55, 2.05, 18.26], [-7.61, 1.3, 29.23], [-2.95, 0.33, 28.09], [-4.74, 2.28, 28.09], [-5.73, -0.66, 27.02], [-1.02, 0.34, 26.15], [-2.9, 6.19, 26.15], [-3.84, 1.3, 25.09], [-6.67, 0.32, 24.12], [-4.78, -1.63, 24.12], [-5.75, 3.26, 23.07], [-4.77, 0.33, 22.21], [-2.87, 2.28, 22.19], [-4.07, 5.45, 20.94], [-2.89, 0.36, 20.21], [-4.78, 2.28, 20.3], [-6.42, -1.41, 17.91], [-1.05, 0.27, 18.02], [-3.06, 6.23, 18.18]], "relaxed_positions_A": [[-9.05, 2.62, 6.61], [-6.79, 3.92, 8.21], [-6.79, 1.3, 10.76], [-9.05, 2.61, 12.39], [-4.46, -0.08, 14.8], [-7.13, 1.3, 15.79], [-4.53, 2.62, 6.61], [-2.27, 3.92, 8.21], [-2.26, 1.3, 10.76], [-4.54, 2.6, 12.39], [-0.24, 7.37, 15.04], [-3.95, 1.03, 17.7], [-6.79, -1.3, 6.61], [-4.53, 0.01, 8.21], [-4.53, 5.22, 10.76], [-6.79, -1.3, 12.39], [-1.3, 2.24, 16.06], [-3.74, 4.88, 15.83], [-0.01, 2.62, 6.61], [-9.05, 0.01, 8.21], [-9.05, -2.61, 10.76], [-11.31, -1.31, 12.34], [-6.54, 4.12, 14.68], [-9.2, -2.66, 15.97], [-2.27, 6.53, 6.61], [-0.01, 0.01, 8.21], [-0.0, 5.22, 10.76], [-2.26, 6.54, 12.37], [-9.9, 0.14, 15.0], [-0.33, 5.41, 17.48], [-3.83, 5.23, 29.26], [-10.48, 0.34, 28.12], [-0.96, 6.21, 28.11], [-1.95, 3.27, 27.05], [-8.55, 0.34, 26.17], [-10.43, -1.64, 26.18], [-0.07, 5.23, 25.11], [-2.9, 4.25, 24.15], [-1.0, 2.29, 24.15], [-1.94, 7.16, 23.14], [-1.02, 4.27, 22.16], [-10.4, 2.28, 22.15], [-0.02, 1.27, 21.09], [-10.43, 0.39, 20.16], [-0.98, 6.24, 20.17], [-2.02, 3.29, 19.3], [-8.87, 0.54, 17.85], [-10.56, -1.51, 18.16], [-0.06, 1.31, 29.26], [-6.71, 4.26, 28.12], [-8.5, -1.63, 28.11], [-9.49, 3.27, 27.05], [-4.78, 4.26, 26.17], [-6.66, 2.28, 26.18], [-7.61, -2.61, 25.11], [-10.44, -3.59, 24.15], [-8.54, 2.29, 24.15], [-9.49, -0.63, 23.12], [-8.56, 4.23, 22.14], [-6.71, -1.62, 22.17], [-7.51, 1.12, 20.92], [-6.68, 4.21, 20.19], [-8.58, -1.64, 20.13], [-9.29, 3.43, 18.87], [-4.71, 4.03, 18.21], [-6.55, 2.12, 18.28], [-7.6, 1.31, 29.26], [-2.94, 0.34, 28.12], [-4.73, 2.29, 28.11], [-5.72, -0.65, 27.05], [-1.01, 0.34, 26.17], [-2.89, 6.2, 26.18], [-3.84, 1.31, 25.11], [-6.67, 0.33, 24.15], [-4.77, -1.62, 24.15], [-5.74, 3.27, 23.1], [-4.76, 0.34, 22.23], [-2.86, 2.3, 22.21], [-4.03, 5.46, 20.97], [-2.86, 0.37, 20.23], [-4.75, 2.28, 20.29], [-6.49, -1.47, 17.87], [-1.04, 0.29, 18.03], [-3.04, 6.24, 18.18]], "largest_force_eV_per_A": 0.03}, "notes_on_the_results": {"warnings": ["Bi has few states at its Fermi level, which its faces, strain or doping can therefore move, and it's calculated without spin–orbit coupling.", "The joined cell has rearranged, moving an atom of Bi in Bi by 2.3 Å and an atom of Sr in SrPd₂ by 1.7 Å, and another search could end elsewhere."]}, "run_times": ["structure search with the learned potential PET-MAD and D3 (84 atoms): 205 s on 16 vCPUs (Intel Xeon).", "r²SCAN+rVV10 relaxation of a slab in our DFT code, 7 runs (30 to 84 atoms): 34 to 267 s each on 16 vCPUs (AMD EPYC, Intel Xeon).", "r²SCAN+rVV10 single point of a slab in our DFT code, 3 runs (84 atoms): 234 to 479 s each on 60 vCPUs (AMD EPYC, Intel Xeon).", "r²SCAN+rVV10 single point of a slab in our DFT code, 4 runs (30 to 54 atoms): 94 to 238 s each on 16 vCPUs (AMD EPYC, Intel Xeon)."]}